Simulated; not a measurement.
{"formula": "BaGeTe3", "space_group": "C2/m", "property": "orbital make-up of the electronic states", "method": {"name": "r²SCAN+rVV10, with Löwdin's projections of the states", "program": "our DFT code", "known_error": "In our tests on 61 crystals, our DFT code and VASP agreed within 0.05 eV on a centre and 1 point on a share nine times in ten, but another choice of orbitals often changes a share by 10 to 60% of itself, and typically moves a centre by 0.1 eV, or by 0.3 for an early metal's d and 0.7 for a metal's p."}, "notes": ["Our DFT code projects the states on free atoms' orbitals, made orthogonal by Löwdin's method, and our own script averages over energy, so counts and shares are approximate.", "A shell's centre is the mean energy of the middle 80% of its filled states, over all its element's atoms, and its marks are the means around their 10% and 90% points. Its count includes its share of the bonds, so a formally empty shell has one too.", "Energies are from the valence-band top, and states are counted down to −17 eV. A shell may have gaps between its marks, so its centre is a mean and needn't be a level. Weight in a distant band can pull a mark far out, and the centre too.", "The shares of the highest filled and the lowest empty state are means over any states that are degenerate with them. Those within 0.3 eV can differ, since a flatter band nearby can outweigh that state.", "The rest of the states lies in shells that aren't named, such as most elements' outer s, or in no orbital, as between the atoms. Most metals' empty p shells aren't projected on, so their neighbours' counts and shares take in part of that weight.", "The empty d shell of Ba is projected on for the shares, and not for the counts.", "The d shell of Ba is wide enough to take in part of the neighbours' states, so its weight in the filled states can be too high.", "These states are calculated without spin–orbit coupling, which would split Ba 5p and Te 5p.", "The remaining notes are on the crystal's structure and ground state.", "Without spin–orbit coupling, a narrow gap in r²SCAN+rVV10 of a compound of Sb, Te, Hg or Tl can be too wide as well as too narrow.", "With spin–orbit coupling a gap in r²SCAN+rVV10 is usually too narrow, so it needn't be nearer the real one than the gap without."], "structure": {"cell": {"a": 12.859, "b": 10.406, "c": 5.399, "beta": 92.04}, "sites": [["Ba", "4i", 0.1939, 0, 0.7737], ["Ge", "4g", 0, 0.3317, 0], ["Te", "4i", 0.3915, 0, 0.249], ["Te", "8j", 0.1363, 0.2125, 0.2672]], "relaxed_in": "r²SCAN+rVV10", "starting_structure": "a calculated one from the Alexandria database"}, "values": {"filled_shells": {"Ba 5p": {"electrons_per_atom": 6.0, "centre_eV": -13.44, "lower_mark_eV": -13.6, "upper_mark_eV": -13.1}, "Ge 4s": {"electrons_per_atom": 1.4, "centre_eV": -9.31, "lower_mark_eV": -12.8, "upper_mark_eV": -6.0}, "Ge 4p": {"electrons_per_atom": 2.5, "centre_eV": null, "lower_mark_eV": null, "upper_mark_eV": -2.1}, "Te 5s": {"electrons_per_atom": 1.8, "centre_eV": -10.53, "lower_mark_eV": -12.3, "upper_mark_eV": -6.5}, "Te 5p": {"electrons_per_atom": 4.6, "centre_eV": -1.98, "lower_mark_eV": -4.8, "upper_mark_eV": -0.5}}, "shares_within_0.3_eV_of_the_valence_band_top_percent": {"Te 5p": 93, "Ba 5d": 4, "Ge 4p": 1, "Ge 4s": 1, "the rest": 2}, "shares_within_0.3_eV_of_the_conduction_band_bottom_percent": {"Te 5p": 55, "Ge 4s": 21, "Ba 5d": 11, "Ge 4p": 6, "Te 5s": 2, "the rest": 5}, "shares_of_the_highest_filled_state_percent": {"Te 5p": 95, "Ba 5d": 2, "Ge 4p": 1, "the rest": 2}, "shares_of_the_lowest_empty_state_percent": {"Te 5p": 50, "Ge 4s": 23, "Ba 5d": 15, "Ge 4p": 4, "Te 5s": 3, "the rest": 4}}, "ground_state": {"method": "r²SCAN+rVV10", "program": "our DFT code", "energy_above_hull_meV_per_atom": 98, "magnetic_order": "none"}, "notes_on_the_results": {"notes": ["Part of Ge 4p lies far down, among the s bands, which pull its lower mark down to −10.9 eV, and can pull its centre too, which comes out at −4.75 eV, so neither is given as a value.", "The highest energy at which Ba 5p holds most of the states is −13.35 eV, and the next band begins 0.40 eV above that."]}, "run_times": {"this_property": ["Our DFT code, r²SCAN+rVV10 single point with density of states, 2 runs (10 atoms, 96 k-points, 539-point k-mesh for the density of states): 34 to 38 s each on 16 vCPUs (AMD EPYC).", "Of these, the runs added for the analysis of the shells (methods run: r²SCAN+rVV10) used 10 vCPU-minutes.", "Of these, the runs added for the analysis of the band edges (methods run: r²SCAN+rVV10) used 9.1 vCPU-minutes.", "A calculation may also rest on runs that weren't added for it."]}}